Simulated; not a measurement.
{"formula": "La3CuGeSe7", "space_group": "P6_3", "property": "point defect", "of": {"defect": "Zr on La's site"}, "method": {"name": "r²SCAN+rVV10 supercell at one k-point, searched from several starting structures in PBEsol, corrected for its size, and set against HSE06's band edges", "program": "VASP 6.6.1, with our DFT code for the band edges and the permittivity, and pydefect 0.10.1 for the correction"}, "notes": ["Charges from +1 to −3 were calculated, in a supercell of 48 atoms whose images lie 10.7 Å apart. There, at one mean-value k-point, away from Γ, VASP relaxed 20 defect structures with PBEsol, and then, with r²SCAN+rVV10, the best at each charge that the defect held. A relaxation stops, often at its first step in the second functional, once it is predicted to gain under 4 meV more in the first or 8 meV in the second, and that gain is counted. One that runs out of steps may have up to 50 meV left. The size correction (after Kumagai and Oba) uses a static permittivity of 15.0 to 16.9 by axis.", "Each charge's spin was chosen at a k-point that splits degenerate levels, and in PBEsol unless another came close there, so a higher one may be the true one. Only the nearest neighbours are listed, so longer bonds may be left out.", "The remaining notes are on the crystal's structure and ground state.", "r²SCAN+rVV10 puts Cu's and Ag's filled d levels too high, so such a compound's gap is typically 0.6 to 1.1 eV too narrow, and can close."], "caution": "Some of these results are doubtful; see the notes after them.", "values": {"host_band_gap_eV": 2.15, "stable_charges": null, "transition_levels": [{"charges": "+1/0", "above_valence_band_eV": 1.63, "below_conduction_band_eV": 0.52}, {"charges": "0/-1", "above_valence_band_eV": null, "below_conduction_band_eV": null}, {"charges": "-1/-3", "above_valence_band_eV": null, "below_conduction_band_eV": null}], "formation_energy_with_fermi_level_at_valence_band_top_eV": {"+1": -0.02, "0": 1.61, "-1": null, "-2": 5.69, "-3": 7.06}, "formation_energy_with_fermi_level_in_mid_gap_eV": 1.05, "growth_for_these_energies": {"favours_the_defect": "most", "chemical_potentials_from_elements_at_0_K_eV": {"Zr": -3.51, "La": -5.18}, "in_equilibrium_with": ["elemental Cu", "elemental Ge", "solid Cu₃GeSe₄ from OQMD", "solid ZrSe₂ from the Materials Project"]}, "unpaired_electrons": {"+1": 0, "0": 1, "-1": 0, "-3": 0}, "capture_of_a_carrier": {"charge_before": -3, "captures": "hole", "zero_phonon_line_eV": 1.37, "relaxation_energy_eV": 0.21, "mean_phonon_energy_meV": 12, "huang_rhys_factor": null, "classical_barrier_to_nonradiative_capture_eV": 1.63, "emission_peak_if_radiative_eV": 1.16, "emission_width_at_300_K_eV": 0.25}}, "structure": {"cell": {"a": 10.718, "c": 6.154}, "sites": [["La", "6c", 0.1306, 0.3562, 0], ["Cu", "2a", 0, 0, 0.0274], ["Ge", "2b", "1/3", "2/3", 0.4147], ["Se", "2b", "1/3", "2/3", 0.7924], ["Se", "6c", 0.0926, 0.2524, 0.5165], ["Se", "6c", 0.1006, 0.5797, 0.2644]], "relaxed_in": "r²SCAN+rVV10", "starting_structure": "a measured one from the Crystallography Open Database"}, "ground_state": {"method": "r²SCAN+rVV10", "program": "our DFT code", "energy_above_hull_meV_per_atom": 0, "magnetic_order": "none"}, "notes_on_the_results": {"notes": ["Aligned by the mean electrostatic potential, HSE06's valence-band top lies 0.34 eV below r²SCAN+rVV10's, and its conduction-band bottom 0.27 eV above r²SCAN+rVV10's, whose gap is 1.54 eV with the supercell's settings. Unless it is said below, a deep level stays put while those edges move, so its depth changes by that edge's shift.", "At a charge of +1, it has 8 Se at 2.72 to 3.18 Å and 1 Cu at 3.11 Å, where La had 8 Se at 2.98 to 3.32 Å and 1 Cu at 3.35 Å. At a charge of 0, with one unpaired electron and 82% of the atoms' spin on one Zr, it has 8 Se at 2.85 to 3.24 Å and 1 Cu at 3.28 Å, where La had 8 Se at 2.98 to 3.32 Å and 1 Cu at 3.35 Å. At a charge of −3, it has 8 Se at 2.76 to 3.37 Å and 1 Cu at 3.23 Å, where La had 8 Se at 2.98 to 3.32 Å and 1 Cu at 3.35 Å.", "At a charge of −1 it or the atoms near it can rearrange, but the best such structure that was found misses being stable by 0.10 eV where it comes nearest: it has 8 Se at 2.57 to 3.23 Å and 1 Cu at 3.29 Å, where La had 8 Se at 2.98 to 3.32 Å and 1 Cu at 3.35 Å, and one Se atom has moved 0.8 Å off its site.", "At a charge of −3 the defect can capture a hole from the valence-band top, which frees 1.37 eV. The atoms then move, by 16.0 amu^½ Å in mass-weighted distance, and give 0.21 eV to phonons, so the emission peaks at 1.16 eV. By the forces that set off that motion, the phonons' mean energy is 12 meV, and so the Huang–Rhys factor is 17. That makes the band 0.12 eV wide at half its height in the cold, and 0.25 eV at 300 K. The two states' parabolas cross 1.6 eV up, which is the classical barrier to capture without light. Any error in HSE06's gap passes into these energies. This capture is at the level (−2/−3), 1.37 eV above the valence-band top and 0.78 eV below the conduction-band bottom. That isn't among the levels above, since the state at a charge of −2 misses being stable by 0.45 eV where it comes nearest. In that state, with one unpaired electron and 68% of the atoms' spin on one Ge, three Se and one Zr, it has 8 Se at 2.63 to 3.34 Å and 1 Cu at 3.27 Å, where La had 8 Se at 2.98 to 3.32 Å and 1 Cu at 3.35 Å, and one Se atom has moved 1.0 Å off its site. Stiff modes rule the phonons' mean energy, and far softer ones the atoms' motion, so that Huang–Rhys factor can't be trusted. This isn't the light of a transition within Zr's own d or f shells, which wasn't calculated. In our tests in GaN, this method's emission peaks were 0.15 to 0.9 eV too low.", "Where Zr has a partly filled d or f shell, its levels are less sure, since r²SCAN misplaces such a shell. Much of the conduction-band bottom lies on La, whose 4f levels r²SCAN+rVV10 misplaces, so the defect's levels are less sure than usual. At a charge of −1 the extra electrons spread widely from each of the search's usual starting structures that settled in PBEsol, whose conduction band lies too low. So four distorted starting structures were relaxed again at a k-point where that band lies 0.26 eV higher. The lowest structure that kept those electrons localised was relaxed in r²SCAN+rVV10 at the usual k-point, and kept them there too.", "The closed shell at a charge of −1 came out unstable beside a stable open one, from whose structure it wasn't started. So a lower form or spin of it may have been missed, and its energy and levels aren't settled.", "These numbers aren't settled, and are only for information. The charges that came out stable are +1, 0 and −3. With the Fermi level at the valence-band top, the formation energy came out at 3.53 eV at a charge of −1. Counted from the valence-band top, the runs put the level (0/−3) at 1.82 eV.", "With the Fermi level less than 0.02 eV above the valence-band top its energy is below zero, so it would form until it had pushed the Fermi level back."], "on_the_method": {"known_error": "Twenty donors' levels were 0.15 eV from measured ones on average, but the seven deeper than 0.1 eV were 0.4 off and the worst 1.4; formation energies were 0.5 eV off for Schottky and Frenkel pairs, nearly all in halides, and a like calculation of neutral oxygen vacancies was 0.8 eV off."}}, "run_times": {"this_property": ["Our DFT code, r²SCAN single point (24 atoms, 36 k-points): 44 s on 4 vCPUs (AMD EPYC).", "Our DFT code, r²SCAN single point (24 atoms, 96 k-points): 24 s on 16 vCPUs (AMD EPYC).", "Our DFT code, r²SCAN single point with band energies, 2 runs (24 atoms, 36 k-points): 26 s (bands at 18 k-points) and 40 s (bands at 38 k-points) on 16 vCPUs (AMD EPYC).", "Our DFT code, HSE06 single point with band energies (24 atoms, 36 k-points, bands at 4 k-points): 9.7 min on 32 vCPUs (AMD EPYC).", "Our DFT code, r²SCAN single point with band energies (24 atoms, 45 k-points, bands at 4 k-points): 46 s on 4 vCPUs (AMD EPYC).", "Our DFT code, r²SCAN DFPT Γ-point phonons, permittivity and Born charges with their ground state (24 atoms, 45 k-points, further k-points of its own for the field's response): 3.2 min on 16 vCPUs (AMD EPYC).", "pydefect, finite-size charge corrections, 27 runs: 1 to 3 s each on 4 vCPUs (AMD EPYC), summing to 57 s.", "Its runs, timed or not, include those on the perfect crystal, and any on an element, but not those behind its hull of competing phases."]}}